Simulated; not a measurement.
{"material": "amorphous AlN on GaSb", "family": "amorphous insulators on silicon, germanium and other cubic channels", "design": {"channel": "GaSb", "host": "Al", "guest": null, "share": 0.1, "nitrogen": 1}, "what": "one periodic stack of amorphous AlN and GaSb(001), with two interfaces", "formula": "Al110Ga48N118Sb40", "method": "A stack is periodic, with two abrupt interfaces on GaSb(001), and has no native oxide, interlayer, hydrogen or fixed charge. Both of the channel's faces end in Ga. The insulator has just enough extra anions to take the electrons of the faces' cut bonds. The insulator was melted and quenched between the faces by the learned potential PET-MAD, with every mass set to 25 u, under restraints that keep the channel whole, its back bonds free of anions, the anions apart and the film unpolarised. Then r²SCAN relaxed it for up to about eight steps at one k-point, with the channel's inner planes held, and lined up the two sides by the potentials at their atoms. The insulator's edges are medians over 6 cells of the glass alone, which PET-MAD quenched and r²SCAN relaxed. They are from PBE0 with 1/ε∞ of exact exchange, in one snapshot of PET-MAD's zero-point and 300 K vibrations. The channel's edges are HSE06's at r²SCAN's lattice, with the valence edge raised as spin–orbit coupling raises r²SCAN's. The code is our DFT code, but for the channel's lattice and spin–orbit shift and the glass's ε∞, which are VASP's.", "check_against_measurements": {"summary": "This method failed its check, against internal photoemission from one group on 12 channels and photoemission from seven groups on silicon. Between channels, a change in the insulator's conduction edge over the channel's valence edge was 0.68 eV off (root mean square), where 0.5 was allowed and predicting no change gives 0.70. A change of insulator was 0.69 eV off for electrons, against 0.64, and 0.87 for holes, against 0.92. Without silica, both were about twice as far off as predicting no change. Against internal photoemission, the conduction edges of insulators other than silica lay 0.5 eV too low on silicon, on average, and 0.5 eV too high on germanium. Barriers for holes were 0.7 eV too high on average, and Al₂O₃'s and HfO₂'s on silicon 0.9 to 2.3 eV too high. Nine of the alloy channels weren't compared, SiGe among them. The channel's gap, which the barrier for electrons subtracts, is unchecked, as are the density, the permittivity and the bonds.", "properties": {}}, "caveats": ["The potential feels no long-range field, and it sets where the ions near the interface end up, and so the interface's dipole. Melting eight pairs again in r²SCAN moved their mean barriers by up to 0.7 eV, and the standard errors leave that out.", "A stack has a gap if r²SCAN gives it over 0.3 eV at its one k-point. The others are averaged in, and the mean is unsound if they are the majority.", "By our own rule, a cell is partly crystallised if its cations' strongest Bragg peak is over half a perfect crystal's. Glassy ones have 0.15 to 0.4 of it, and some lie between.", "The hybrid's gaps of these glasses can miss those of real films by about 2 eV either way. Silica's is 9.9 eV against a measured 8.9 (Afanas'ev and Stesmans, 2000)."], "this_stack": {"electron_barrier_ev": 1.343, "hole_barrier_ev": 1.779, "r2scan_gap_at_one_k_point_ev": 0.654}, "mean_of_all_stacks": {"electron_barrier_ev": 1.417, "hole_barrier_ev": 1.705, "percent_with_a_gap": 50.0}, "partly_crystallised": false, "strongest_bragg_peak_of_the_cations": 0.109, "mean_atom_of_the_channel_faces": {"bonds_to_insulator_anions": 1.5, "bonds_to_insulator_cations": 0.312, "bonds_along_the_face": 0.0, "share_with_under_four_bonds": 0.438}, "largest_force_left_ev_angstrom": 0.124, "quench_ps": 13.8, "structure_from_learned_potential": {"lattice_angstrom": [[12.272, 0.0, 0.0], [0.0, 12.272, 0.0], [0.0, 0.0, 36.442]], "sites_fractional": [["Ga", 0.0366, 0.0303, 0.421], ["Ga", 0.273, 0.2962, 0.4301], ["Ga", 0.9952, 0.456, 0.4236], ["Ga", 0.3013, 0.7803, 0.4225], ["Ga", 0.4858, 0.9773, 0.4012], ["Ga", 0.7688, 0.2972, 0.4324], ["Ga", 0.4791, 0.4697, 0.441], ["Ga", 0.7678, 0.7495, 0.4186], ["Sb", 0.1366, 0.3714, 0.3772], ["Sb", 0.3735, 0.144, 0.3807], ["Sb", 0.1351, 0.8768, 0.3808], ["Sb", 0.3872, 0.6161, 0.3855], ["Sb", 0.6215, 0.3823, 0.3868], ["Sb", 0.877, 0.1382, 0.3867], ["Sb", 0.6462, 0.8692, 0.3742], ["Sb", 0.8912, 0.6163, 0.3817], ["Ga", 0.0035, 0.2501, 0.3378], ["Ga", 0.2559, 0.0084, 0.3377], ["Ga", 0.0019, 0.7509, 0.3382], ["Ga", 0.2548, 0.5061, 0.3384], ["Ga", 0.505, 0.2559, 0.3385], ["Ga", 0.7647, 0.0103, 0.3373], ["Ga", 0.4993, 0.7442, 0.3382], ["Ga", 0.7507, 0.5027, 0.3399], ["Sb", 0.125, 0.125, 0.2947], ["Sb", 0.375, 0.375, 0.2947], ["Sb", 0.125, 0.625, 0.2947], ["Sb", 0.375, 0.875, 0.2947], ["Sb", 0.625, 0.125, 0.2947], ["Sb", 0.875, 0.375, 0.2947], ["Sb", 0.625, 0.625, 0.2947], ["Sb", 0.875, 0.875, 0.2947], ["Ga", 0.0, 0.0, 0.2526], ["Ga", 0.25, 0.25, 0.2526], ["Ga", 0.0, 0.5, 0.2526], ["Ga", 0.25, 0.75, 0.2526], ["Ga", 0.5, 0.0, 0.2526], ["Ga", 0.75, 0.25, 0.2526], ["Ga", 0.5, 0.5, 0.2526], ["Ga", 0.75, 0.75, 0.2526], ["Sb", 0.125, 0.375, 0.2105], ["Sb", 0.375, 0.125, 0.2105], ["Sb", 0.125, 0.875, 0.2105], ["Sb", 0.375, 0.625, 0.2105], ["Sb", 0.625, 0.375, 0.2105], ["Sb", 0.875, 0.125, 0.2105], ["Sb", 0.625, 0.875, 0.2105], ["Sb", 0.875, 0.625, 0.2105], ["Ga", 0.0, 0.25, 0.1684], ["Ga", 0.25, 0.0, 0.1684], ["Ga", 0.0, 0.75, 0.1684], ["Ga", 0.25, 0.5, 0.1684], ["Ga", 0.5, 0.25, 0.1684], ["Ga", 0.75, 0.0, 0.1684], ["Ga", 0.5, 0.75, 0.1684], ["Ga", 0.75, 0.5, 0.1684], ["Sb", 0.125, 0.125, 0.1263], ["Sb", 0.375, 0.375, 0.1263], ["Sb", 0.125, 0.625, 0.1263], ["Sb", 0.375, 0.875, 0.1263], ["Sb", 0.625, 0.125, 0.1263], ["Sb", 0.875, 0.375, 0.1263], ["Sb", 0.625, 0.625, 0.1263], ["Sb", 0.875, 0.875, 0.1263], ["Ga", 0.0036, 0.9972, 0.0861], ["Ga", 0.2532, 0.2438, 0.0808], ["Ga", 0.9976, 0.5004, 0.0824], ["Ga", 0.2548, 0.7426, 0.0851], ["Ga", 0.4987, 0.9993, 0.0836], ["Ga", 0.747, 0.2566, 0.0837], ["Ga", 0.5031, 0.4952, 0.0831], ["Ga", 0.7547, 0.7468, 0.0834], ["Sb", 0.1189, 0.3702, 0.0387], ["Sb", 0.385, 0.119, 0.0351], ["Sb", 0.1293, 0.871, 0.0456], ["Sb", 0.3655, 0.6085, 0.041], ["Sb", 0.6168, 0.3674, 0.0376], ["Sb", 0.882, 0.127, 0.0457], ["Sb", 0.6223, 0.8678, 0.0431], ["Sb", 0.8785, 0.6268, 0.0369], ["Ga", 0.9944, 0.2382, 0.9969], ["Ga", 0.2877, 0.9475, 0.0041], ["Ga", 0.0307, 0.746, 0.9972], ["Ga", 0.2235, 0.5046, 0.9918], ["Ga", 0.5313, 0.2163, 0.9861], ["Ga", 0.7137, 0.0419, 0.0149], ["Ga", 0.503, 0.7264, 0.0041], ["Ga", 0.7356, 0.502, 0.9975], ["N", 0.1026, 0.0355, 0.7587], ["Al", 0.8902, 0.2975, 0.6346], ["N", 0.2638, 0.8052, 0.4793], ["N", 0.4646, 0.7104, 0.6836], ["N", 0.0523, 0.801, 0.7287], ["Al", 0.4898, 0.0863, 0.6055], ["N", 0.0858, 0.0336, 0.6169], ["Al", 0.2026, 0.4929, 0.5494], ["Al", 0.7511, 0.1028, 0.6068], ["N", 0.4939, 0.9711, 0.8337], ["Al", 0.1368, 0.3859, 0.6136], ["Al", 0.8588, 0.1772, 0.8304], ["Al", 0.9575, 0.9124, 0.7205], ["N", 0.6513, 0.7929, 0.7353], ["Al", 0.6681, 0.7946, 0.5007], ["Al", 0.1046, 0.3067, 0.9224], ["N", 0.9957, 0.8633, 0.8151], ["N", 0.3198, 0.629, 0.9129], ["N", 0.8567, 0.951, 0.7537], ["N", 0.3843, 0.2562, 0.5319], ["N", 0.8463, 0.3333, 0.8325], ["N", 0.0195, 0.2899, 0.6041], ["Al", 0.3577, 0.9756, 0.6653], ["N", 0.882, 0.3859, 0.4469], ["Al", 0.0687, 0.5468, 0.947], ["N", 0.5924, 0.0894, 0.5053], ["N", 0.9986, 0.829, 0.9548], ["Al", 0.2503, 0.7131, 0.873], ["N", 0.9158, 0.4457, 0.5412], ["Al", 0.8812, 0.3322, 0.7279], ["Al", 0.0179, 0.4775, 0.683], ["Al", 0.0895, 0.4092, 0.7571], ["Al", 0.6823, 0.6639, 0.7105], ["N", 0.368, 0.8531, 0.6339], ["N", 0.7225, 0.877, 0.5405], ["N", 0.2155, 0.2175, 0.9058], ["N", 0.2726, 0.6544, 0.6186], ["N", 0.1512, 0.6201, 0.5261], ["Al", 0.6238, 0.0589, 0.8101], ["Al", 0.7606, 0.0655, 0.8809], ["N", 0.361, 0.3891, 0.4573], ["Al", 0.3937, 0.324, 0.5784], ["N", 0.3528, 0.0098, 0.894], ["Al", 0.9669, 0.138, 0.7547], ["N", 0.788, 0.6187, 0.5979], ["N", 0.0226, 0.2762, 0.7378], ["Al", 0.7148, 0.9144, 0.6369], ["Al", 0.1249, 0.3356, 0.8422], ["Al", 0.2987, 0.2397, 0.7708], ["Al", 0.6096, 0.7946, 0.9358], ["N", 0.2548, 0.4144, 0.8564], ["N", 0.693, 0.3371, 0.8906], ["Al", 0.9058, 0.7384, 0.4903], ["N", 0.6289, 0.6749, 0.5368], ["Al", 0.1267, 0.9053, 0.9378], ["N", 0.335, 0.7904, 0.8388], ["Al", 0.9118, 0.4568, 0.8067], ["N", 0.0722, 0.4337, 0.8067], ["Al", 0.2926, 0.4222, 0.693], ["Al", 0.94, 0.0284, 0.6331], ["Al", 0.309, 0.2235, 0.6458], ["N", 0.5676, 0.1663, 0.7017], ["Al", 0.8799, 0.3492, 0.496], ["N", 0.6362, 0.7914, 0.63], ["N", 0.4779, 0.2649, 0.9419], ["Al", 0.1398, 0.2592, 0.709], ["N", 0.2848, 0.8723, 0.9594], ["Al", 0.2052, 0.0751, 0.8897], ["Al", 0.6968, 0.3334, 0.8389], ["N", 0.9999, 0.2221, 0.9483], ["N", 0.2405, 0.8588, 0.7664], ["Al", 0.3271, 0.9437, 0.8446], ["Al", 0.2458, 0.7252, 0.9448], ["Al", 0.8151, 0.6294, 0.9327], ["Al", 0.507, 0.819, 0.6509], ["N", 0.8501, 0.1541, 0.6421], ["Al", 0.3772, 0.6462, 0.7227], ["Al", 0.3965, 0.8971, 0.4769], ["Al", 0.9306, 0.7389, 0.8384], ["Al", 0.0584, 0.9146, 0.8639], ["Al", 0.0094, 0.3293, 0.5534], ["Al", 0.3266, 0.7213, 0.6601], ["Al", 0.862, 0.8646, 0.9259], ["N", 0.0596, 0.5239, 0.7276], ["Al", 0.0037, 0.5805, 0.5501], ["N", 0.4401, 0.2266, 0.8694], ["N", 0.234, 0.3472, 0.7364], ["N", 0.9745, 0.0119, 0.6836], ["Al", 0.5731, 0.2449, 0.9007], ["Al", 0.6533, 0.4631, 0.9129], ["N", 0.8115, 0.0054, 0.9266], ["Al", 0.0248, 0.7385, 0.9121], ["N", 0.625, 0.572, 0.7442], ["N", 0.2176, 0.8753, 0.5601], ["N", 0.1686, 0.185, 0.667], ["Al", 0.8495, 0.9333, 0.5587], ["N", 0.1628, 0.4462, 0.66], ["N", 0.412, 0.8809, 0.4285], ["N", 0.8311, 0.9578, 0.6075], ["Al", 0.1228, 0.0354, 0.6709], ["Al", 0.5074, 0.4317, 0.6327], ["N", 0.7739, 0.3814, 0.6156], ["N", 0.1448, 0.6446, 0.9756], ["N", 0.7349, 0.2893, 0.4878], ["Al", 0.8751, 0.3153, 0.8825], ["Al", 0.2338, 0.2368, 0.546], ["N", 0.3983, 0.4983, 0.7221], ["Al", 0.6678, 0.1975, 0.744], ["N", 0.6266, 0.4494, 0.8154], ["Al", 0.1893, 0.5269, 0.823], ["N", 0.9122, 0.5899, 0.8357], ["Al", 0.3383, 0.2983, 0.8394], ["Al", 0.6527, 0.0363, 0.9412], ["Al", 0.6999, 0.4587, 0.7691], ["Al", 0.5737, 0.5378, 0.5498], ["N", 0.7677, 0.0323, 0.8303], ["N", 0.757, 0.7615, 0.933], ["N", 0.5545, 0.9287, 0.9511], ["N", 0.5989, 0.4103, 0.6728], ["N", 0.5268, 0.4736, 0.4971], ["N", 0.1714, 0.4417, 0.9411], ["N", 0.6172, 0.0998, 0.8957], ["N", 0.0344, 0.7368, 0.4661], ["N", 0.9396, 0.8193, 0.8816], ["Al", 0.7674, 0.7139, 0.5583], ["N", 0.18, 0.0004, 0.8429], ["Al", 0.6672, 0.3126, 0.5856], ["N", 0.7317, 0.9776, 0.6856], ["Al", 0.1068, 0.3317, 0.4862], ["Al", 0.8698, 0.6282, 0.6422], ["N", 0.0206, 0.3774, 0.8835], ["Al", 0.241, 0.7451, 0.5266], ["N", 0.7301, 0.1873, 0.5668], ["N", 0.8438, 0.4366, 0.7619], ["Al", 0.8339, 0.0942, 0.6902], ["N", 0.6753, 0.4302, 0.5515], ["N", 0.5234, 0.8535, 0.5036], ["N", 0.6206, 0.0412, 0.6244], ["Al", 0.8859, 0.9755, 0.8027], ["N", 0.7426, 0.6011, 0.6688], ["N", 0.6102, 0.3453, 0.7476], ["N", 0.072, 0.0141, 0.9084], ["Al", 0.1207, 0.0997, 0.8084], ["N", 0.1867, 0.2239, 0.4643], ["Al", 0.7473, 0.441, 0.663], ["Al", 0.4232, 0.9072, 0.9258], ["N", 0.1637, 0.7948, 0.9045], ["Al", 0.4869, 0.0724, 0.7343], ["N", 0.1527, 0.3578, 0.5342], ["Al", 0.4985, 0.8109, 0.8473], ["N", 0.3704, 0.7136, 0.5551], ["Al", 0.1023, 0.6082, 0.4789], ["N", 0.2324, 0.9574, 0.6937], ["N", 0.3481, 0.0296, 0.4947], ["N", 0.5571, 0.5486, 0.8905], ["Al", 0.4528, 0.125, 0.5176], ["Al", 0.1022, 0.9798, 0.5687], ["N", 0.0111, 0.6238, 0.6592], ["Al", 0.3606, 0.2313, 0.9132], ["Al", 0.7152, 0.9359, 0.7364], ["Al", 0.3007, 0.7956, 0.5938], ["N", 0.9612, 0.6001, 0.9192], ["N", 0.5274, 0.5613, 0.6035], ["Al", 0.5054, 0.8181, 0.7213], ["Al", 0.6502, 0.3981, 0.5042], ["Al", 0.5784, 0.6964, 0.7733], ["Al", 0.0926, 0.8792, 0.7762], ["Al", 0.5977, 0.0442, 0.6751], ["N", 0.8199, 0.1886, 0.7304], ["N", 0.5234, 0.2999, 0.6045], ["Al", 0.4819, 0.0735, 0.8715], ["Al", 0.4716, 0.647, 0.9148], ["N", 0.4943, 0.7919, 0.898], ["N", 0.3869, 0.3456, 0.6619], ["Al", 0.5437, 0.3281, 0.7932], ["N", 0.0866, 0.4707, 0.4649], ["N", 0.5371, 0.6775, 0.9601], ["Al", 0.2477, 0.0074, 0.7453], ["N", 0.1004, 0.5156, 0.5885], ["N", 0.9748, 0.9856, 0.5419], ["N", 0.9045, 0.6958, 0.5376], ["Al", 0.5843, 0.9673, 0.5339], ["N", 0.7495, 0.5057, 0.9481], ["N", 0.3946, 0.3414, 0.7928], ["N", 0.967, 0.1144, 0.805], ["Al", 0.1183, 0.1808, 0.6168], ["N", 0.4373, 0.7399, 0.7576], ["Al", 0.3809, 0.5918, 0.5872], ["Al", 0.3195, 0.7421, 0.79], ["N", 0.8908, 0.3894, 0.678], ["Al", 0.1227, 0.8545, 0.4678], ["N", 0.3512, 0.1117, 0.7504], ["Al", 0.4986, 0.747, 0.5364], ["N", 0.6573, 0.1326, 0.9808], ["Al", 0.3975, 0.3921, 0.5066], ["N", 0.4871, 0.9456, 0.6937], ["N", 0.1776, 0.0963, 0.5386], ["Al", 0.8029, 0.4741, 0.5757], ["N", 0.2076, 0.2254, 0.8145], ["Al", 0.5194, 0.2743, 0.6732], ["Al", 0.6539, 0.6445, 0.6256], ["N", 0.9812, 0.2415, 0.51], ["N", 0.6294, 0.2151, 0.8122], ["N", 0.7751, 0.765, 0.468], ["N", 0.2384, 0.6915, 0.6998], ["N", 0.1444, 0.6001, 0.8658], ["N", 0.8765, 0.1669, 0.8813], ["Al", 0.698, 0.1768, 0.5192], ["Al", 0.004, 0.5346, 0.8717], ["N", 0.392, 0.1034, 0.6422], ["Al", 0.2169, 0.0908, 0.4818], ["N", 0.5793, 0.7043, 0.8227], ["Al", 0.588, 0.5697, 0.8427], ["Al", 0.9452, 0.1008, 0.9206], ["Al", 0.3058, 0.9951, 0.5439], ["N", 0.0891, 0.0061, 0.47], ["N", 0.6188, 0.0416, 0.7588], ["N", 0.2479, 0.2691, 0.5989], ["Al", 0.141, 0.5853, 0.632], ["N", 0.3554, 0.4666, 0.5581], ["Al", 0.0798, 0.6588, 0.7107], ["N", 0.4499, 0.0278, 0.5609], ["Al", 0.5479, 0.4576, 0.7198], ["Al", 0.2009, 0.826, 0.7179], ["Al", 0.2404, 0.5052, 0.8967], ["Al", 0.0239, 0.094, 0.5126], ["N", 0.279, 0.5881, 0.7883], ["Al", 0.3375, 0.4626, 0.7677]]}, "structure_after_r2scan": {"lattice_angstrom": [[12.272, 0.0, 0.0], [0.0, 12.272, 0.0], [0.0, 0.0, 36.442]], "sites_fractional": [["Ga", 0.0272, 0.0365, 0.4201], ["Ga", 0.2573, 0.2955, 0.4282], ["Ga", 0.9816, 0.4606, 0.4224], ["Ga", 0.2868, 0.7831, 0.4217], ["Ga", 0.4764, 0.9775, 0.4015], ["Ga", 0.7565, 0.3018, 0.431], ["Ga", 0.4635, 0.4739, 0.439], ["Ga", 0.7566, 0.7529, 0.4171], ["Sb", 0.1254, 0.3752, 0.3763], ["Sb", 0.3687, 0.146, 0.3809], ["Sb", 0.1269, 0.8812, 0.3801], ["Sb", 0.3775, 0.6192, 0.3861], ["Sb", 0.6117, 0.3855, 0.3858], ["Sb", 0.869, 0.1424, 0.3861], ["Sb", 0.6378, 0.8741, 0.3732], ["Sb", 0.8848, 0.6201, 0.3813], ["Ga", 0.0004, 0.2483, 0.3372], ["Ga", 0.2546, 0.0081, 0.3377], ["Ga", 0.9998, 0.7506, 0.3376], ["Ga", 0.2521, 0.5037, 0.338], ["Ga", 0.5029, 0.2547, 0.3381], ["Ga", 0.7638, 0.0103, 0.3369], ["Ga", 0.4962, 0.7424, 0.3381], ["Ga", 0.7477, 0.5016, 0.3397], ["Sb", 0.125, 0.125, 0.2947], ["Sb", 0.375, 0.375, 0.2947], ["Sb", 0.125, 0.625, 0.2947], ["Sb", 0.375, 0.875, 0.2947], ["Sb", 0.625, 0.125, 0.2947], ["Sb", 0.875, 0.375, 0.2947], ["Sb", 0.625, 0.625, 0.2947], ["Sb", 0.875, 0.875, 0.2947], ["Ga", 0.0, 0.0, 0.2526], ["Ga", 0.25, 0.25, 0.2526], ["Ga", 0.0, 0.5, 0.2526], ["Ga", 0.25, 0.75, 0.2526], ["Ga", 0.5, 0.0, 0.2526], ["Ga", 0.75, 0.25, 0.2526], ["Ga", 0.5, 0.5, 0.2526], ["Ga", 0.75, 0.75, 0.2526], ["Sb", 0.125, 0.375, 0.2105], ["Sb", 0.375, 0.125, 0.2105], ["Sb", 0.125, 0.875, 0.2105], ["Sb", 0.375, 0.625, 0.2105], ["Sb", 0.625, 0.375, 0.2105], ["Sb", 0.875, 0.125, 0.2105], ["Sb", 0.625, 0.875, 0.2105], ["Sb", 0.875, 0.625, 0.2105], ["Ga", 0.0, 0.25, 0.1684], ["Ga", 0.25, 0.0, 0.1684], ["Ga", 0.0, 0.75, 0.1684], ["Ga", 0.25, 0.5, 0.1684], ["Ga", 0.5, 0.25, 0.1684], ["Ga", 0.75, 0.0, 0.1684], ["Ga", 0.5, 0.75, 0.1684], ["Ga", 0.75, 0.5, 0.1684], ["Sb", 0.125, 0.125, 0.1263], ["Sb", 0.375, 0.375, 0.1263], ["Sb", 0.125, 0.625, 0.1263], ["Sb", 0.375, 0.875, 0.1263], ["Sb", 0.625, 0.125, 0.1263], ["Sb", 0.875, 0.375, 0.1263], ["Sb", 0.625, 0.625, 0.1263], ["Sb", 0.875, 0.875, 0.1263], ["Ga", 0.0017, 0.9991, 0.0859], ["Ga", 0.2535, 0.2427, 0.0803], ["Ga", 0.9961, 0.5007, 0.0815], ["Ga", 0.2516, 0.7445, 0.0846], ["Ga", 0.4983, 0.9983, 0.0824], ["Ga", 0.7456, 0.2572, 0.0832], ["Ga", 0.5003, 0.4959, 0.0825], ["Ga", 0.7516, 0.7488, 0.0823], ["Sb", 0.1165, 0.368, 0.0379], ["Sb", 0.3807, 0.1174, 0.0338], ["Sb", 0.121, 0.8682, 0.0449], ["Sb", 0.3584, 0.6061, 0.0402], ["Sb", 0.6101, 0.364, 0.0368], ["Sb", 0.8767, 0.1242, 0.0446], ["Sb", 0.6184, 0.8652, 0.0403], ["Sb", 0.8721, 0.6234, 0.0352], ["Ga", 0.9902, 0.2365, 0.9966], ["Ga", 0.279, 0.9449, 0.0031], ["Ga", 0.02, 0.7451, 0.996], ["Ga", 0.2117, 0.506, 0.9904], ["Ga", 0.5237, 0.217, 0.9841], ["Ga", 0.7079, 0.0417, 0.0124], ["Ga", 0.4966, 0.7211, 0.003], ["Ga", 0.7268, 0.497, 0.9955], ["N", 0.0869, 0.0382, 0.7569], ["Al", 0.8749, 0.3003, 0.6324], ["N", 0.2487, 0.8063, 0.4776], ["N", 0.4449, 0.714, 0.6817], ["N", 0.0337, 0.8036, 0.7263], ["Al", 0.4763, 0.1017, 0.6036], ["N", 0.0712, 0.0379, 0.6153], ["Al", 0.1871, 0.495, 0.5471], ["Al", 0.7352, 0.107, 0.6055], ["N", 0.478, 0.9705, 0.8326], ["Al", 0.1234, 0.3885, 0.6117], ["Al", 0.848, 0.1735, 0.8298], ["Al", 0.9409, 0.9157, 0.7182], ["N", 0.6351, 0.7952, 0.7327], ["Al", 0.6521, 0.7986, 0.4991], ["Al", 0.0915, 0.3057, 0.9208], ["N", 0.9796, 0.8625, 0.8137], ["N", 0.3055, 0.6274, 0.9108], ["N", 0.8407, 0.9478, 0.7522], ["N", 0.3655, 0.2592, 0.5288], ["N", 0.8319, 0.3276, 0.8293], ["N", 0.0062, 0.2916, 0.6027], ["Al", 0.3407, 0.9773, 0.6626], ["N", 0.8673, 0.3923, 0.4461], ["Al", 0.0537, 0.5454, 0.9462], ["N", 0.5771, 0.093, 0.5025], ["N", 0.985, 0.8283, 0.9538], ["Al", 0.2344, 0.7124, 0.8714], ["N", 0.901, 0.4478, 0.5396], ["Al", 0.8639, 0.3317, 0.7259], ["Al", 0.0026, 0.4799, 0.6805], ["Al", 0.0739, 0.4129, 0.7545], ["Al", 0.6766, 0.6703, 0.7092], ["N", 0.3502, 0.854, 0.6318], ["N", 0.7069, 0.8813, 0.5389], ["N", 0.2051, 0.2161, 0.9061], ["N", 0.2569, 0.656, 0.6163], ["N", 0.1363, 0.6225, 0.5241], ["Al", 0.6059, 0.0503, 0.809], ["Al", 0.747, 0.0645, 0.8799], ["N", 0.3482, 0.3878, 0.4544], ["Al", 0.3778, 0.3287, 0.5747], ["N", 0.3382, 0.0073, 0.8928], ["Al", 0.9543, 0.1413, 0.7537], ["N", 0.7711, 0.6205, 0.5959], ["N", 0.0066, 0.2793, 0.736], ["Al", 0.6959, 0.9191, 0.6349], ["Al", 0.1057, 0.3367, 0.8394], ["Al", 0.281, 0.2402, 0.7697], ["Al", 0.5947, 0.7938, 0.9344], ["N", 0.236, 0.4144, 0.8545], ["N", 0.68, 0.3352, 0.8857], ["Al", 0.8909, 0.7417, 0.4889], ["N", 0.6136, 0.6773, 0.5353], ["Al", 0.113, 0.9038, 0.9367], ["N", 0.3191, 0.7906, 0.8375], ["Al", 0.8918, 0.4549, 0.804], ["N", 0.0542, 0.4354, 0.804], ["Al", 0.2775, 0.4246, 0.691], ["Al", 0.9246, 0.0334, 0.6312], ["Al", 0.3022, 0.2253, 0.6457], ["N", 0.558, 0.1636, 0.7051], ["Al", 0.8642, 0.3529, 0.4951], ["N", 0.6175, 0.7944, 0.6276], ["N", 0.4693, 0.2673, 0.9398], ["Al", 0.125, 0.2603, 0.7077], ["N", 0.2711, 0.8707, 0.9583], ["Al", 0.1918, 0.0748, 0.8891], ["Al", 0.6819, 0.3305, 0.8329], ["N", 0.9901, 0.2198, 0.948], ["N", 0.2219, 0.86, 0.7642], ["Al", 0.3109, 0.9429, 0.8439], ["Al", 0.2329, 0.7237, 0.9431], ["Al", 0.7995, 0.6273, 0.931], ["Al", 0.4888, 0.8221, 0.6489], ["N", 0.8345, 0.158, 0.6408], ["Al", 0.3533, 0.656, 0.7209], ["Al", 0.3822, 0.8994, 0.4756], ["Al", 0.9159, 0.7369, 0.8371], ["Al", 0.0424, 0.9155, 0.8625], ["Al", 0.9943, 0.3312, 0.552], ["Al", 0.3089, 0.7244, 0.6576], ["Al", 0.8472, 0.863, 0.9248], ["N", 0.0421, 0.5272, 0.7253], ["Al", 0.9884, 0.5818, 0.5479], ["N", 0.426, 0.2259, 0.8675], ["N", 0.218, 0.3503, 0.7348], ["N", 0.9588, 0.0151, 0.6815], ["Al", 0.5608, 0.2438, 0.8979], ["Al", 0.6379, 0.4587, 0.9099], ["N", 0.797, 0.0043, 0.9257], ["Al", 0.0105, 0.738, 0.911], ["N", 0.6122, 0.5824, 0.7424], ["N", 0.2028, 0.878, 0.558], ["N", 0.1559, 0.1877, 0.666], ["Al", 0.833, 0.9389, 0.5571], ["N", 0.1498, 0.4499, 0.6578], ["N", 0.4028, 0.8779, 0.4274], ["N", 0.8147, 0.9622, 0.6059], ["Al", 0.1076, 0.0385, 0.6691], ["Al", 0.4936, 0.4128, 0.6332], ["N", 0.7576, 0.3843, 0.6136], ["N", 0.1325, 0.6432, 0.9743], ["N", 0.7198, 0.2916, 0.4857], ["Al", 0.8566, 0.315, 0.8797], ["Al", 0.2176, 0.2395, 0.5449], ["N", 0.3744, 0.5097, 0.7198], ["Al", 0.6575, 0.1767, 0.7488], ["N", 0.6071, 0.4458, 0.8112], ["Al", 0.1716, 0.528, 0.8213], ["N", 0.8932, 0.5879, 0.8345], ["Al", 0.3204, 0.2986, 0.8381], ["Al", 0.637, 0.0343, 0.9397], ["Al", 0.675, 0.4599, 0.7643], ["Al", 0.5601, 0.54, 0.549], ["N", 0.7524, 0.0349, 0.8291], ["N", 0.7423, 0.7599, 0.9321], ["N", 0.5395, 0.9274, 0.9507], ["N", 0.5874, 0.4235, 0.6722], ["N", 0.5103, 0.4767, 0.4946], ["N", 0.1571, 0.4413, 0.9398], ["N", 0.6027, 0.0984, 0.8938], ["N", 0.0188, 0.74, 0.4644], ["N", 0.9253, 0.8177, 0.8803], ["Al", 0.752, 0.7162, 0.5564], ["N", 0.165, 0.0, 0.8421], ["Al", 0.6513, 0.3148, 0.5828], ["N", 0.7156, 0.9797, 0.6839], ["Al", 0.0907, 0.3328, 0.4843], ["Al", 0.8551, 0.6332, 0.6393], ["N", 0.004, 0.3754, 0.8817], ["Al", 0.2267, 0.7473, 0.525], ["N", 0.7163, 0.1892, 0.5647], ["N", 0.8183, 0.4333, 0.7595], ["Al", 0.818, 0.0958, 0.6885], ["N", 0.6612, 0.4319, 0.5486], ["N", 0.5078, 0.8569, 0.5028], ["N", 0.6047, 0.0485, 0.6233], ["Al", 0.8696, 0.9747, 0.8009], ["N", 0.7312, 0.608, 0.6671], ["N", 0.5642, 0.3614, 0.7409], ["N", 0.0583, 0.0131, 0.9074], ["Al", 0.1063, 0.0979, 0.8072], ["N", 0.1673, 0.2234, 0.4615], ["Al", 0.7339, 0.4468, 0.6612], ["Al", 0.4095, 0.9053, 0.9248], ["N", 0.1497, 0.7928, 0.9037], ["Al", 0.4716, 0.0663, 0.7336], ["N", 0.1365, 0.3593, 0.5324], ["Al", 0.4812, 0.8084, 0.8461], ["N", 0.3566, 0.7153, 0.5538], ["Al", 0.089, 0.6118, 0.4767], ["N", 0.2162, 0.9597, 0.6919], ["N", 0.3327, 0.0316, 0.4931], ["N", 0.5424, 0.5452, 0.8875], ["Al", 0.4371, 0.1288, 0.5153], ["Al", 0.0878, 0.9839, 0.567], ["N", 0.9958, 0.6265, 0.6564], ["Al", 0.3495, 0.2342, 0.9121], ["Al", 0.7005, 0.9332, 0.7342], ["Al", 0.2854, 0.797, 0.5916], ["N", 0.9468, 0.5994, 0.9182], ["N", 0.5121, 0.5564, 0.6022], ["Al", 0.4896, 0.8198, 0.7187], ["Al", 0.6336, 0.4008, 0.5013], ["Al", 0.5616, 0.7028, 0.7712], ["Al", 0.0742, 0.8801, 0.774], ["Al", 0.5816, 0.0504, 0.6737], ["N", 0.806, 0.1856, 0.7302], ["N", 0.5057, 0.2971, 0.5986], ["Al", 0.4653, 0.0716, 0.8706], ["Al", 0.4579, 0.6448, 0.9125], ["N", 0.4807, 0.7901, 0.8967], ["N", 0.3819, 0.3415, 0.6657], ["Al", 0.5204, 0.3305, 0.7881], ["N", 0.0751, 0.4734, 0.4633], ["N", 0.5224, 0.675, 0.9581], ["Al", 0.2312, 0.0086, 0.7434], ["N", 0.0851, 0.5172, 0.5863], ["N", 0.9596, 0.9889, 0.5404], ["N", 0.8896, 0.6967, 0.536], ["Al", 0.5674, 0.9722, 0.5324], ["N", 0.7333, 0.5021, 0.9456], ["N", 0.3731, 0.3438, 0.7916], ["N", 0.953, 0.1113, 0.8038], ["Al", 0.1079, 0.1845, 0.616], ["N", 0.4201, 0.745, 0.7557], ["Al", 0.3672, 0.5917, 0.5858], ["Al", 0.3022, 0.7445, 0.7885], ["N", 0.8758, 0.3911, 0.676], ["Al", 0.1079, 0.857, 0.4663], ["N", 0.3361, 0.1118, 0.7496], ["Al", 0.4849, 0.7506, 0.5357], ["N", 0.6487, 0.1323, 0.9789], ["Al", 0.3812, 0.3941, 0.5037], ["N", 0.4705, 0.9483, 0.6914], ["N", 0.1627, 0.0994, 0.5371], ["Al", 0.7867, 0.4764, 0.5735], ["N", 0.1898, 0.2256, 0.8132], ["Al", 0.5181, 0.3, 0.6957], ["Al", 0.6355, 0.6456, 0.624], ["N", 0.9654, 0.2442, 0.5085], ["N", 0.615, 0.2143, 0.8012], ["N", 0.7597, 0.7679, 0.4666], ["N", 0.2186, 0.6968, 0.697], ["N", 0.1272, 0.6003, 0.8642], ["N", 0.863, 0.1664, 0.8807], ["Al", 0.6834, 0.1786, 0.517], ["Al", 0.9872, 0.5335, 0.8703], ["N", 0.3706, 0.1001, 0.6379], ["Al", 0.2018, 0.0933, 0.481], ["N", 0.5613, 0.7026, 0.8206], ["Al", 0.571, 0.5666, 0.8394], ["Al", 0.9311, 0.0998, 0.92], ["Al", 0.293, 0.9989, 0.5428], ["N", 0.0751, 0.0079, 0.4689], ["N", 0.6021, 0.0272, 0.7586], ["N", 0.2356, 0.2748, 0.5982], ["Al", 0.126, 0.5875, 0.6297], ["N", 0.3384, 0.4697, 0.5554], ["Al", 0.0626, 0.662, 0.7079], ["N", 0.4368, 0.0347, 0.559], ["Al", 0.5246, 0.4903, 0.7159], ["Al", 0.1819, 0.8297, 0.7155], ["Al", 0.2235, 0.5053, 0.8947], ["Al", 0.0083, 0.0974, 0.511], ["N", 0.2619, 0.59, 0.787], ["Al", 0.3173, 0.4646, 0.7651]]}, "definitions": "The barrier for holes is the channel's valence edge less the insulator's, and that for electrons is the insulator's conduction edge less the channel's. By our own rule, the glass's valence edge passes over one filled level for every 20 anions, which in oxides usually puts it 0.2 to 0.7 eV under the highest, and with nitrogen can put it further. Its conduction edge passes over up to as many empty levels that are spread over fewer than ten atoms.", "run_times": ["r²SCAN and HSE06 on the channel's crystal in our DFT code (8 atoms): 64 s on 16 vCPUs (AMD EPYC).", "melt, quench and vibrations of the glass with PET-MAD, 6 runs (142 atoms): 3,089 to 3,964 s each on 4 vCPUs (AMD EPYC).", "r²SCAN relaxation of the glass in our DFT code, 6 runs (142 atoms): 77 to 174 s each on 16 vCPUs (AMD EPYC, Intel Xeon).", "levels of the glass in our DFT code, once with HSE06 and twice with dielectric-dependent PBE0, 6 runs (142 atoms): 147 to 551 s each on 16 vCPUs (AMD EPYC, Intel Xeon).", "melt and quench of the insulator on the channel with PET-MAD, 10 runs (316 atoms): 843 to 2,237 s each on 16 vCPUs (AMD EPYC, Intel Xeon).", "r²SCAN relaxation of the stack in our DFT code, 10 runs (316 atoms): 329 to 749 s each on 16 vCPUs (AMD EPYC, Intel Xeon)."]}